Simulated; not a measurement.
{"material": "amorphous AlN", "defect": "interstitial Ti", "method": "These results are calculated by density functional theory, in the hybrid HSE06 unless a key names another functional. The film is modelled by 6 periodic cells, with no surface, which were chosen from 12 for a low energy and a wide gap. First the learned potential PET-MAD-S 1.6 quenched them from the melt at about 100 K/ps, with springs to keep hot anions from pairing. r²SCAN then aged each by keeping whichever of over 100 local disturbances lowered it, and r²SCAN+rVV10 relaxed it to zero stress. Plain r²SCAN then relaxed its atoms once more. Each site is a random hollow of a cell. The film only relaxes about the defect, and isn't melted or annealed with it, so an impurity that was there during growth may be bonded otherwise. The search can move the defect by a bond or more, and to another place at each charge. Our plane-wave PAW DFT code relaxed each charge at fixed volume and spin, first in r²SCAN (500 eV) from distorted starts and from the neighbouring charges' structures, and then in HSE06 (450 eV) from the best of those, at the k-point (¼, ¼, ¼), with Γ too for the band edges. Spin–orbit coupling and zero-point motion are left out. Charged cells have Kumagai and Oba's correction, and vertical levels that of Gake et al., both in our own code, with the film's dielectric constants from perturbation theory in r²SCAN, at Γ in one to three of its cells.", "known_error": "In our tests, mostly on vacancies, H and main-group guests in oxides and nitrides, a site's thermodynamic level in HSE06 moved by 0.05 eV in VASP at the same structures (root mean square), by 0.2 in a cell four times as large, and by 0.2 with 60% more starts, which moved a mean of six sites by 0.1. Most hardly moved, and a few by 1 eV or more. Those starts moved HSE06's vertical levels by 0.4 eV, and formation energies in both HSE06 and r²SCAN by 0.2, apart from two sites in Si₃N₄. Where we compared them, HSE06's gaps of such cells lay from about 1.5 eV under measured ones (SiO₂ and AlN) to about 1 over (Nb₂O₅), so whether a level near an edge is in a real film's gap isn't settled.", "check_against_measurements": "We found no measured level of an identified defect in an amorphous nitride. In HSE06, eleven vertical levels in amorphous oxides were 0.9 eV from measured absorption, photoemission and detrapping energies (root mean square), which misses our bar of 0.6, though an absorption also has the attraction that these leave out. The error in a change was 1.2 eV, against 2.1 for predicting none. HSE06's thermodynamic levels in two silicate glasses failed against redox potentials in melts: under 80% of pairs were in order, and changes were worse than predicting none. A melt compensates each charge and these cells don't, and the errors follow the defect's charge, by about 1 eV for each unit.", "warnings": [], "definitions": "A level is the Fermi level at which two relaxed charges are equal in energy, whatever barrier lies between them. A vertical level keeps the atoms of its first charge, and has no attraction between electron and hole. Each method's edges are its own highest filled and lowest empty levels of the same cell with nothing added. They can be tail states, and they and the film's own traps can lie on the miscoordinated atoms that a fast quench leaves. U is the level at which a charge gains an electron less that at which it loses one. It is given only at sites where every carrier is on or beside the defect, and the spin on the Ti changes in both steps with no bond between anions made or broken, so its mean needn't be the difference of the mean levels. A carrier counts as spread if under about half of it lies in a sphere of 15 atoms' volume. So small a cell can't hold a shallow, hydrogen-like state. A state with no unpaired electron is spin-restricted. Each method has its own state of each charge, which is the lowest that it found, except that one with a spread carrier has to be 0.7 eV lower to count, and one with a carrier trapped elsewhere 0.5 eV. Charges that weren't tried can be lower, as the film itself can trap further carriers. A bond is any contact within 0.45 Å of the covalent radii's sum that no third atom bridges at over 80°. Formation energies have the Fermi level at the method's own valence edge, and exchange atoms with ω-Ti. They leave out what the glass itself gained, where undoing the defect shows a gain. If the Ti held all the change, its formal valence would be the charge.", "charges_tried": ["+3", "+2", "+1", "0"], "charges_left_out_as_too_large_for_the_cell": ["+4"], "sites": 6, "levels": [{"charges": "+3/+2", "above_valence_edge_in_hse06_ev": {"mean": 1.41, "standard_deviation": 0.35, "sites": 6}, "below_conduction_edge_in_hse06_ev": {"mean": 2.1, "standard_deviation": 0.3, "sites": 6}, "above_valence_edge_by_site_in_hse06_ev": [2.06, 1.09, 1.5, 1.12, 1.37, 1.35], "above_valence_edge_in_r2scan_ev": {"mean": 0.86, "standard_deviation": 0.32, "sites": 6}}, {"charges": "+2/+1", "above_valence_edge_in_hse06_ev": {"mean": 2.33, "standard_deviation": 0.41, "sites": 6}, "below_conduction_edge_in_hse06_ev": {"mean": 1.19, "standard_deviation": 0.37, "sites": 6}, "above_valence_edge_by_site_in_hse06_ev": [2.58, 2.02, 1.9, 2.46, 2.05, 2.96], "above_valence_edge_where_all_carriers_are_on_or_beside_the_defect_in_hse06_ev": {"mean": 2.2, "standard_deviation": 0.3, "sites": 5}, "above_valence_edge_in_r2scan_ev": {"mean": 1.69, "standard_deviation": 0.4, "sites": 6}, "notes_on_hse06": ["At 1 of the 6 sites a carrier lies mainly on the film's atoms beyond the defect's first neighbours at charge +1, in a trap that the film has anyway or that the defect made."]}, {"charges": "+1/0", "above_valence_edge_in_hse06_ev": {"mean": 2.67, "standard_deviation": 0.29, "sites": 6}, "below_conduction_edge_in_hse06_ev": {"mean": 0.84, "standard_deviation": 0.24, "sites": 6}, "above_valence_edge_by_site_in_hse06_ev": [2.73, 2.61, 2.55, 3.21, 2.57, 2.37], "above_valence_edge_where_all_carriers_are_on_or_beside_the_defect_in_hse06_ev": {"mean": 2.73, "standard_deviation": 0.28, "sites": 5}, "above_valence_edge_in_r2scan_ev": {"mean": 2.1, "standard_deviation": 0.24, "sites": 6}, "notes_on_hse06": ["At 1 of the 6 sites a carrier lies mainly on the film's atoms beyond the defect's first neighbours at charge +1 and 0, in a trap that the film has anyway or that the defect made."]}, {"charges": "+2/0", "above_valence_edge_in_hse06_ev": {"mean": 2.5, "standard_deviation": 0.25, "sites": 6}, "below_conduction_edge_in_hse06_ev": {"mean": 1.02, "standard_deviation": 0.19, "sites": 6}, "above_valence_edge_by_site_in_hse06_ev": [2.66, 2.31, 2.22, 2.84, 2.31, 2.66], "above_valence_edge_where_all_carriers_are_on_or_beside_the_defect_in_hse06_ev": {"mean": 2.47, "standard_deviation": 0.26, "sites": 5}, "above_valence_edge_in_r2scan_ev": {"mean": 1.9, "standard_deviation": 0.23, "sites": 6}, "notes_on_hse06": ["At 1 of the 6 sites a carrier lies mainly on the film's atoms beyond the defect's first neighbours at charge 0, in a trap that the film has anyway or that the defect made."]}], "vertical_levels": [{"from_charge": "+3", "to_charge": "+2", "above_valence_edge_in_hse06_ev": {"mean": 2.25, "standard_deviation": 0.39, "sites": 6}, "below_conduction_edge_in_hse06_ev": {"mean": 1.27, "standard_deviation": 0.34, "sites": 6}, "above_valence_edge_by_site_in_hse06_ev": [2.93, 1.95, 2.48, 1.91, 2.09, 2.14]}, {"from_charge": "+2", "to_charge": "+3", "above_valence_edge_in_hse06_ev": {"mean": 0.42, "standard_deviation": 0.48, "sites": 6}, "below_conduction_edge_in_hse06_ev": {"mean": 3.1, "standard_deviation": 0.42, "sites": 6}, "above_valence_edge_by_site_in_hse06_ev": [1.11, 0.24, -0.35, 0.31, 0.61, 0.6], "notes_on_hse06": ["At 1 of the 6 sites it lies within the valence band."]}, {"from_charge": "+2", "to_charge": "+1", "above_valence_edge_in_hse06_ev": {"mean": 2.91, "standard_deviation": 0.19, "sites": 3}, "below_conduction_edge_in_hse06_ev": {"mean": 0.56, "standard_deviation": 0.1, "sites": 3}, "above_valence_edge_by_site_in_hse06_ev": [null, null, 2.75, 3.12, 2.87, null], "notes_on_hse06": ["At 3 of the 6 sites there is no value, as a carrier lay away from the defect, the orbital nearest the gap wasn't the defect's, the changed state wasn't found on it, or a calculation failed. The mean leaves such sites out."]}, {"from_charge": "+1", "to_charge": "+2", "above_valence_edge_in_hse06_ev": {"mean": 1.25, "standard_deviation": 0.42, "sites": 5}, "below_conduction_edge_in_hse06_ev": {"mean": 2.27, "standard_deviation": 0.3, "sites": 5}, "above_valence_edge_by_site_in_hse06_ev": [1.6, 1.11, 0.89, 1.78, 0.88, null], "notes_on_hse06": ["At 1 of the 6 sites there is no value, as a carrier lay away from the defect, the orbital nearest the gap wasn't the defect's, the changed state wasn't found on it, or a calculation failed. The mean leaves such sites out."]}, {"from_charge": "+1", "to_charge": "0", "above_valence_edge_in_hse06_ev": {"mean": 3.31, "standard_deviation": 0.03, "sites": 3}, "below_conduction_edge_in_hse06_ev": {"mean": 0.12, "standard_deviation": 0.02, "sites": 3}, "above_valence_edge_by_site_in_hse06_ev": [null, 3.34, 3.32, null, 3.28, null], "notes_on_hse06": ["At 3 of the 6 sites there is no value, as a carrier lay away from the defect, the orbital nearest the gap wasn't the defect's, the changed state wasn't found on it, or a calculation failed. The mean leaves such sites out."]}, {"from_charge": "0", "to_charge": "+1", "above_valence_edge_in_hse06_ev": {"mean": 1.74, "standard_deviation": 0.19, "sites": 4}, "below_conduction_edge_in_hse06_ev": {"mean": 1.74, "standard_deviation": 0.27, "sites": 4}, "above_valence_edge_by_site_in_hse06_ev": [null, 1.9, 1.79, 1.46, 1.81, null], "notes_on_hse06": ["At 2 of the 6 sites there is no value, as a carrier lay away from the defect, the orbital nearest the gap wasn't the defect's, the changed state wasn't found on it, or a calculation failed. The mean leaves such sites out."]}], "u_by_charge_in_hse06_ev": {"+2": {"mean": 0.77, "standard_deviation": 0.37, "sites": 5}, "+1": {"mean": 0.53, "standard_deviation": 0.22, "sites": 5}}, "states_in_hse06": [{"charge": "+3", "sites_by_where_its_carriers_lie": {"on or beside the defect": 6}, "sites_where_it_is_the_lowest_of_the_charges_tried_somewhere_in_the_gap": 6, "sites_by_unpaired_electrons": {"1": 6}, "sites_by_element_with_most_spin": {"Ti": 6}, "spin_on_the_added_Ti_where_the_state_has_unpaired_electrons": {"mean": 0.84, "standard_deviation": 0.05, "sites": 6}, "bonds_of_the_added_Ti": {"N": {"mean_number": 5.3, "mean_length_angstrom": 2.2}}, "formation_energy_in_r2scan_ev": {"mean": -1.96, "standard_deviation": 0.59, "sites": 6}}, {"charge": "+2", "sites_by_where_its_carriers_lie": {"on or beside the defect": 6}, "sites_where_it_is_the_lowest_of_the_charges_tried_somewhere_in_the_gap": 6, "sites_by_unpaired_electrons": {"2": 5, "0": 1}, "sites_by_element_with_most_spin": {"Ti": 5}, "spin_on_the_added_Ti_where_the_state_has_unpaired_electrons": {"mean": 1.54, "standard_deviation": 0.1, "sites": 5}, "bonds_of_the_added_Ti": {"N": {"mean_number": 5.0, "mean_length_angstrom": 2.26}, "Al": {"mean_number": 0.5, "mean_length_angstrom": 2.55}}, "formation_energy_in_r2scan_ev": {"mean": -1.1, "standard_deviation": 0.38, "sites": 6}}, {"charge": "+1", "sites_by_where_its_carriers_lie": {"on or beside the defect": 5, "some trapped elsewhere in the film": 1}, "sites_where_it_is_the_lowest_of_the_charges_tried_somewhere_in_the_gap": 5, "sites_by_unpaired_electrons": {"1": 4, "3": 2}, "sites_by_element_with_most_spin": {"Ti": 6}, "the_guests_spin_and_bonds_are_of": "the 5 of these sites with no carrier elsewhere", "spin_on_the_added_Ti_where_the_state_has_unpaired_electrons": {"mean": 1.1, "standard_deviation": 0.58, "sites": 5}, "bonds_of_the_added_Ti": {"N": {"mean_number": 4.2, "mean_length_angstrom": 2.2}, "Al": {"mean_number": 1.0, "mean_length_angstrom": 2.55}}, "formation_energy_in_r2scan_ev": {"mean": 0.59, "standard_deviation": 0.27, "sites": 6}}, {"charge": "0", "sites_by_where_its_carriers_lie": {"on or beside the defect": 5, "some trapped elsewhere in the film": 1}, "sites_where_it_is_the_lowest_of_the_charges_tried_somewhere_in_the_gap": 6, "sites_by_unpaired_electrons": {"2": 6}, "sites_by_element_with_most_spin": {"Ti": 6}, "the_guests_spin_and_bonds_are_of": "the 5 of these sites with no carrier elsewhere", "spin_on_the_added_Ti_where_the_state_has_unpaired_electrons": {"mean": 1.48, "standard_deviation": 0.18, "sites": 5}, "bonds_of_the_added_Ti": {"N": {"mean_number": 4.2, "mean_length_angstrom": 2.25}, "Al": {"mean_number": 1.8, "mean_length_angstrom": 2.61}}, "formation_energy_in_r2scan_ev": {"mean": 2.69, "standard_deviation": 0.48, "sites": 6}}], "film": {"cells": 6, "atoms_in_a_cell": {"Al": 54, "N": 54}, "atoms_of_all_its_cells_by_number_of_bonds_in_r2scan": {"Al": {"3": 6, "4": 301, "5": 17}, "N": {"3": 14, "4": 291, "5": 19}}, "density_in_r2scan_rvv10_g_per_cm3": 3.12, "static_dielectric_constant_in_r2scan": 9.81, "electronic_dielectric_constant_in_r2scan": 4.37, "gap_in_hse06_ev": 3.52, "gap_in_r2scan_ev": 2.77, "cells_found_to_trap_one_hole_stably_with_nothing_added_in_hse06": "6 of 6", "level_of_that_hole_above_valence_edge_in_hse06_ev": {"mean": 0.6, "standard_deviation": 0.09, "sites": 6}, "cells_found_to_trap_one_electron_stably_with_nothing_added_in_hse06": "5 of 6", "level_of_that_electron_above_valence_edge_in_hse06_ev": {"mean": 3.32, "standard_deviation": 0.23, "sites": 6}}, "run_times": ["a batch of r²SCAN relaxations in our DFT code, 117 runs (108 to 109 atoms): 9 to 476 s each on 16 vCPUs (AMD EPYC, Intel Xeon).", "a batch of r²SCAN single points in our DFT code, 6 runs (108 atoms): 7 to 10 s each on 16 vCPUs (AMD EPYC).", "a batch of HSE06 relaxations in our DFT code, 37 runs (108 to 109 atoms): 36 to 1,028 s each on 16 vCPUs (AMD EPYC).", "a batch of HSE06 single points in our DFT code, 12 runs (108 to 109 atoms): 16 to 849 s each on 16 vCPUs (AMD EPYC)."]}